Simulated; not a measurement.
{"formula": "Mo4Fe25", "space_group": "I-43m", "property": "relaxed structure and formation energy", "method": {"name": "r²SCAN", "program": "dft", "known_error": "On magnetic metals in our tests, it missed measured formation enthalpies by 0.08 eV per atom and volumes by 2% on average. Its competing phases and elements may have used any of our builds. Put on one zero, their energies agreed within 0.13 meV per atom in nine of ten, but about one magnetic run in fifty ended in another state."}, "notes": ["A learned potential took the relaxation's first steps, and DFT finished it. No distortion of lower symmetry was looked for, except any that an order of spins or orbitals brings, so the crystal may be unstable against one.", "The hull is built from a list of measured and predicted phases of these elements, in the same method. Most of those were relaxed by a learned potential and then loosely by DFT, which in a few left the potential's cell as it was.", "In our tests the cohesive energies of 22 transition metals missed by 0.4 eV per atom on average, and a compound carries its elements' errors in proportion.", "The states at the Fermi level are averaged over about 0.1 eV.", "A label such as Fe1 counts that element's sites, in the structure's order.", "The formation energy is relative to bcc Mo and ferromagnetic bcc Fe.", "Our list of phases has no other structure of this formula, so none was compared.", "r²SCAN puts the magnetic metals Cr, Fe and Co too low in energy beside many of their compounds, so one that has been made can seem unstable, most of all where that element is among its competing phases. In our tests, the formation energies of CoSb, Co₂P, Zr₂Co, HfCo₂, FeGe, FeSi and Cr₃Si lay about 0.1 to 0.2 eV per atom above measured ones, but those of Pt's alloys with Cr or Fe (CrPt₃, FePt, FePt₃ and Fe₃Pt) lay about as far below.", "r²SCAN can give a metal moments that are too large, or that the real one lacks, and can choose the wrong order."], "structure": {"cell": {"a": 8.949}, "sites": [["Mo", "8c", 0.181, 0.181, 0.181], ["Fe", "2a", 0, 0, 0], ["Fe", "24g", 0.0943, 0.0943, 0.718], ["Fe", "24g", 0.1372, 0.1372, 0.4592]], "relaxed_in": "r²SCAN", "before_relaxation": {"source": "a calculated one from the Materials Project", "space_group": "I-43m", "cell": {"a": 8.847}, "sites": [["Mo", "8c", 0.1831, 0.1831, 0.1831], ["Fe", "2a", 0, 0, 0], ["Fe", "24g", 0.0933, 0.0933, 0.7177], ["Fe", "24g", 0.1372, 0.1372, 0.4582]]}}, "values": {"formation_energy_eV_per_atom": 0.137, "energy_above_hull_meV_per_atom": 137, "cohesive_energy_eV_per_atom": 4.66, "band_gap_eV": 0.0, "states_at_fermi_level_per_eV_per_atom": 0.97, "unenhanced_sommerfeld_coefficient_mJ_per_K2_per_mol_of_atoms": 2.29, "density_g_per_cm3": 8.25, "volume_Å3_per_atom": 12.36, "magnetic_order": "ferrimagnetic", "kind_of_order_is_decided_in_this_method": true, "net_moment_μB_per_formula_unit": 61.32, "dimensions_of_bonding": 3, "is_polar": false, "nearest_neighbours_Å": {"Fe–Fe": 2.38, "Mo–Fe": 2.55}, "neighbours": {"Mo": "16 Fe at 2.55 to 3.04 Å", "Fe1": "12 Fe at 2.79 Å and 4 Mo at 2.81 Å", "Fe2": "9 Fe at 2.38 to 2.79 Å and 3 Mo (2 at 2.74 and 1 at 2.86 Å) [distorted icosahedron]", "Fe3": "11 Fe at 2.38 to 2.71 Å and 2 Mo at 2.55 and 3.04 Å"}, "lowest_mixture_of_other_formulas": [{"formula": "Fe", "share_of_atoms": 0.862}, {"formula": "Mo", "share_of_atoms": 0.138}], "energy_above_that_mixture_meV_per_atom": 137}, "notes_on_the_results": {"notes": ["The relaxed crystal is itself among the listed phases, one from the Materials Project, and the Materials Project or the COD lists a sample in its space group."]}, "run_times": {"relaxation_and_ground_state": ["The learned potential PET-OMat, first guess at the structure, which DFT may not use (29 atoms): 15 s on 4 vCPUs (AMD EPYC).", "r²SCAN single point (29 atoms, 3×3×3 k-mesh, spin-polarised): 97 s on 4 vCPUs (AMD EPYC).", "r²SCAN single point (29 atoms, 5×5×5 k-mesh, spin-polarised, light settings): 44 s on 16 vCPUs (AMD EPYC).", "r²SCAN relaxation, 3 runs (29 atoms, 5×5×5 k-mesh, spin-polarised): from 35 s (5 steps) to 70 s (7 steps) on 16 vCPUs (AMD EPYC), summing to 2.5 min.", "r²SCAN single point (29 atoms, 5×5×5 k-mesh, light settings): 14 s on 4 vCPUs (AMD EPYC).", "r²SCAN single point, 15 runs (spin-polarised): from 15 s (29 atoms, 5×5×5 k-mesh, light settings) to 59 s (58 atoms, 108 k-points, light settings) on 16 vCPUs (AMD EPYC), summing to 7.9 min.", "r²SCAN single point with band energies (29 atoms, 7×7×7 k-mesh, bands at 47 k-points, spin-polarised): 87 s on 16 vCPUs (AMD EPYC).", "Together these used 3.5 vCPU-hours."]}}